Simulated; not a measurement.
{"formula": "MnV2O4", "space_group": "Fd-3m", "property": "the elastic constants, and the bulk, shear and Young's moduli", "method": {"name": "small strains, starting from the crystal as relaxed in MS2", "program": "VASP 6.6.1", "run_in": "MS2", "as_run": ["VASP strained the relaxed crystal, in MS2."], "in_general": "The cell is strained slightly along each independent direction, its atoms are relaxed, and the elastic constants are read from the stresses, in the ground state's own method and magnetic order. The moduli are Hill's means for a dense polycrystal at 0 K. They say how a perfect crystal gives at first, and nothing of when it yields or breaks. Our DFT code, VASP or ABINIT gives the forces and stresses, and our own scripts fit the constants to them. Outside our DFT code they also relax the atoms, and they correct VASP's stress for its cutoff."}, "notes": ["VASP strained the relaxed crystal, in MS2."], "structure": {"origin_choice": 2, "cell": {"a": 8.482}, "sites": [["Mn", "8a", 0.125, 0.125, 0.125], ["V", "16d", 0.5, 0.5, 0.5], ["O", "32e", 0.2619, 0.2619, 0.2619]], "relaxed_in": "MS2", "starting_structure": "a measured one from the Crystallography Open Database"}, "values": {"bulk_modulus_in_GPa": 174, "shear_modulus_in_GPa": 53, "Young's_modulus_in_GPa": 145}, "notes_on_the_results": {"notes": ["Elastic constants in GPa (atoms relaxed under strains of about 1%, averaged over magnetic domains): C₁₁ = 223, C₁₂ = 150, C₄₄ = 68.7.", "A polycrystal, by Hill's mean: bulk modulus 174 GPa, shear modulus 53.4 GPa, Young's modulus 145 GPa, Poisson's ratio 0.36."]}, "run_times": {"this_calculation": ["The learned potential PET-OMat, finite-difference Hessian to precondition DFT's relaxation, 5 runs (14 atoms): 10 to 11 s each on 4 vCPUs (Intel Xeon), summing to 54 s.", "VASP, MS2 relaxation in a fixed cell for the elastic constants, 4 runs (14 atoms, 7×7×7 k-mesh, spin-polarised): from 47 min (5 steps) to 73 min (4 steps) on 32 vCPUs, summing to 4.1 h.", "VASP, MS2 relaxation in a fixed cell for the elastic constants (14 atoms, 7×7×7 k-mesh, spin-polarised, 5 steps): 32 min on 16 vCPUs (AMD EPYC).", "Together these used 141 vCPU-hours."]}}